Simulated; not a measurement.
{"formula": "ZrTi2Ru3", "space_group": "P4/mmm", "property": "plasma frequency and Fermi velocity", "method": {"name": "r²SCAN", "program": "The DFT code and BoltzTraP2 26.3.1", "known_error": "In our tests on 28 metals, its plasma frequencies missed the measured ones by 13% in the median and were mostly too high, most of all in the magnets Fe and FeSn, at 1.7 and 2.6 times the measured."}, "notes": ["BoltzTraP2 interpolated the bands from 528 irreducible k-points. The sums over the Fermi surface are at 300 K, without spin–orbit coupling. The plasma frequency is Drude's, unscreened. All electrons are taken to have one mean free path λ, which isn't calculated. Correlations that make electrons heavier are left out."], "values": {"plasma_frequency_eV": 4.51, "rms_fermi_velocity_1e5_m_per_s": 7.11, "resistivity_times_mean_free_path_1e-16_ohm_m2": 17.5, "lowest_plasma_frequency_eV": 4.4, "highest_plasma_frequency_eV": 4.56, "resistivity_times_mean_free_path_along_best_axis_1e-16_ohm_m2": 17.5, "resistivity_times_mean_free_path_along_worst_axis_1e-16_ohm_m2": 17.5}, "structure": {"cell": {"a": 3.13, "c": 9.422}, "sites": [["Zr", "1a", 0, 0, 0], ["Ti", "2g", 0, 0, 0.3388], ["Ru", "1d", 0.5, 0.5, 0.5], ["Ru", "2h", 0.5, 0.5, 0.1796]], "relaxed_in": "r²SCAN", "starting_structure": "a calculated one from the Alexandria database"}, "ground_state": {"method": "r²SCAN", "program": "dft", "energy_above_hull_meV_per_atom": 38, "magnetic_order": "none"}, "notes_on_the_results": {"notes": ["The plasma frequency is 4.56 eV in the ab plane and 4.40 along c, with a root mean square of 4.51. On their own k-mesh, these sums have 0.24 states per eV and atom at the Fermi level."]}, "run_times": {"this_property": ["r²SCAN single point with band energies, 4 runs (6 atoms, 486 k-points): from 9 s (bands at 90 k-points) to 21 s (bands at 320 k-points) on 4 vCPUs (AMD EPYC), summing to 60 s.", "r²SCAN single point with band energies (6 atoms, 486 k-points, bands at 528 k-points): 8 s on 16 vCPUs (AMD EPYC).", "BoltzTraP2, band interpolation and Boltzmann transport, 3 runs (6 atoms): from 13 s (6 bands, 90 irreducible k-points) to 14 s (7 bands, 528 irreducible k-points) on 4 vCPUs (AMD EPYC), summing to 40 s.", "Together these used 8.8 vCPU-minutes."]}}